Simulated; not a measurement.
{"formula": "Ba2Cu3VS6", "space_group": "C2/c", "property": "orbital make-up of the electronic states", "method": {"name": "r²SCAN, with Löwdin's projections of the states", "program": "our DFT code", "known_error": "In our tests on 61 crystals, our DFT code and VASP agreed within 0.05 eV on a centre and 1 point on a share nine times in ten, but another choice of orbitals often changes a share by 10 to 60% of itself, and typically moves a centre by 0.1 eV, or by 0.3 for an early metal's d and 0.7 for a metal's p."}, "notes": ["Our DFT code projects the states on free atoms' orbitals, made orthogonal by Löwdin's method, and our own script averages over energy, so counts and shares are approximate.", "A shell's centre is the mean energy of the middle 80% of its filled states, over all its element's atoms, and its marks are the means around their 10% and 90% points. Its count includes its share of the bonds, so a formally empty shell has one too.", "Energies are from the valence-band top, and states are counted down to −12 eV, or −17 for Ba 5p, V 3d and S 3p. A shell may have gaps between its marks, so its centre is a mean and needn't be a level. Weight in a distant band can pull a mark far out, and the centre too.", "The shares of the highest filled and the lowest empty state are means over any states that are degenerate with them. Those within 0.3 eV can differ, since a flatter band nearby can outweigh that state.", "The rest of the states lies in shells that aren't named, such as most elements' outer s, or in no orbital, as between the atoms. Most metals' empty p shells aren't projected on, so their neighbours' counts and shares take in part of that weight.", "The empty d shell of Ba is projected on for the shares, and not for the counts.", "The d shell of Ba is wide enough to take in part of the neighbours' states, so its weight in the filled states can be too high.", "These states are calculated without spin–orbit coupling, which would split Ba 5p.", "The remaining notes are on the crystal's structure and ground state.", "r²SCAN puts Cu's and Ag's filled d levels too high, so such a compound's gap is typically 0.6 to 1.1 eV too narrow, and can close."], "structure": {"cell": {"a": 15.148, "b": 8.961, "c": 10.634, "beta": 133.05}, "sites": [["Ba", "8f", 0.1819, 0.0334, 0.0571], ["Cu", "4e", 0, 0.6651, 0.25], ["Cu", "8f", 0.0103, 0.3348, 0.508], ["V", "4e", 0, 0.3609, 0.25], ["S", "8f", 0.1139, 0.5005, 0.9812], ["S", "8f", 0.1214, 0.1871, 0.7399], ["S", "8f", 0.1209, 0.2268, 0.2554]], "relaxed_in": "r²SCAN", "starting_structure": "a calculated one from the Materials Project"}, "values": {"filled_shells": {"Ba 5p": {"electrons_per_atom": 6.0, "centre_eV": -13.17, "lower_mark_eV": -13.7, "upper_mark_eV": -12.4}, "Cu 3d": {"electrons_per_atom": 9.7, "centre_eV": -2.45, "lower_mark_eV": -4.1, "upper_mark_eV": -0.8}, "V 3d": {"electrons_per_atom": 3.9, "centre_eV": -3.34, "lower_mark_eV": null, "upper_mark_eV": -1.1}, "S 3p": {"electrons_per_atom": 4.9, "centre_eV": -3.28, "lower_mark_eV": -5.4, "upper_mark_eV": -0.7}}, "shares_within_0.3_eV_of_the_valence_band_top_percent": {"S 3p": 53, "Cu 3d": 37, "V 3d": 3, "Ba 5d": 3, "the rest": 4}, "shares_within_0.3_eV_of_the_conduction_band_bottom_percent": {"V 3d": 63, "S 3p": 22, "Cu 3d": 7, "Ba 5d": 3, "the rest": 5}, "shares_of_the_highest_filled_state_percent": {"S 3p": 59, "Cu 3d": 35, "Ba 5d": 1, "V 3d": 1, "the rest": 3}, "shares_of_the_lowest_empty_state_percent": {"V 3d": 67, "S 3p": 16, "Cu 3d": 8, "Ba 5d": 4, "the rest": 6}}, "ground_state": {"method": "r²SCAN", "program": "our DFT code", "energy_above_hull_meV_per_atom": 23, "magnetic_order": "none"}, "notes_on_the_results": {"notes": ["Part of V 3d lies far down, among the s bands, which pull its lower mark down to −7.1 eV, so that isn't given as a value.", "The highest energy at which Ba 5p holds most of the states is −12.58 eV, and the next band begins 0.35 eV above that."]}, "run_times": {"this_property": ["Our DFT code, r²SCAN single point with density of states, 2 runs (24 atoms, 5×5×5 k-mesh, 8×8×8 k-mesh for the density of states): 87 to 90 s each on 16 vCPUs (AMD EPYC).", "Of these, the runs added for the analysis of the shells (methods run: r²SCAN) used 24 vCPU-minutes.", "Of these, the runs added for the analysis of the band edges (methods run: r²SCAN) used 23 vCPU-minutes.", "A calculation may also rest on runs that weren't added for it."]}}